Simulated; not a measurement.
{"formula": "Ba3ZrNb5O12", "space_group": "P4/nmm", "property": "relaxed structure and formation energy", "method": {"name": "r²SCAN", "program": "dft", "known_error": "On oxides and halides in our tests, it missed measured formation enthalpies by 0.07 eV per atom and volumes by 1% on average. Its competing phases and elements may have used any of our builds. Put on one zero, their energies agreed within 0.13 meV per atom in nine of ten, but about one magnetic run in fifty ended in another state."}, "notes": ["A learned potential took the relaxation's first steps, and DFT finished it. No distortion of lower symmetry was looked for, except any that an order of spins or orbitals brings, so the crystal may be unstable against one.", "The hull is built from a list of measured and predicted phases of these elements, in the same method. Most of those were relaxed by a learned potential and then loosely by DFT, which in a few left the potential's cell as it was.", "In our tests the cohesive energies of 22 transition metals missed by 0.4 eV per atom on average, and a compound carries its elements' errors in proportion.", "The states at the Fermi level are averaged over about 0.1 eV.", "A label such as Ba1 counts that element's sites, in the structure's order.", "The formation energy is relative to bcc Ba, ω-Zr (lower in r²SCAN than its usual form), bcc Nb and O₂ molecules.", "Our list of phases has no other structure of this formula, so none was compared.", "The relaxed crystal is itself among the listed phases, one from the Materials Project."], "values": {"formation_energy_eV_per_atom": -3.0, "energy_above_hull_meV_per_atom": 4, "cohesive_energy_eV_per_atom": 6.72, "band_gap_eV": 0.0, "states_at_fermi_level_per_eV_per_atom": 0.12, "unenhanced_sommerfeld_coefficient_mJ_per_K2_per_mol_of_atoms": 0.29, "density_g_per_cm3": 6.69, "volume_Å3_per_atom": 13.71, "magnetic_order": "none", "dimensions_of_bonding": 3, "is_polar": false, "nearest_neighbours_Å": {"Nb–O": 1.95, "Zr–O": 2.02, "Ba–O": 2.84}, "neighbours": {"Ba1 and Ba2": "12 O at 2.84 to 3.00 Å [BaO₁₂ cuboctahedron]", "Zr": "6 O (1 at 2.02 and 5 at 2.14 Å) [ZrO₆ octahedron]", "Nb1 and Nb2": "5 O at 2.10 to 2.19 Å and 4 Nb at 2.89 Å [NbO₅ square pyramid]", "Nb3": "6 O (1 at 1.95, 1 at 2.03 and 4 at 2.05 Å) [NbO₆ octahedron]", "Nb4": "4 O (2 at 2.09 and 2 at 2.12 Å) and 8 Nb (4 at 2.89 and 4 at 2.96 Å)", "O1": "4 Nb at 2.09 Å", "O2, O4 and O6": "1 Zr at 2.02 to 2.14 Å, 1 Nb at 2.03 to 2.14 Å (Zr–O–Nb 178 to 180°) and 4 Ba at 2.92 to 3.00 Å", "O3": "2 Nb at 1.95 and 2.19 Å (180° apart) and 4 Ba at 2.96 Å", "O5": "3 Nb (2 at 2.10 and 1 at 2.12 Å) and 2 Ba at 2.84 Å"}, "shortest_distances_of_other_pairs_Å": {"Ba–Nb": 3.6, "Ba–Zr": 3.62}, "lowest_mixture_of_other_formulas": [{"formula": "Ba2Nb5O9", "space_group": "P4/mmm", "share_of_atoms": 0.762, "formation_energy_eV_per_atom": -2.818, "structure_is_from": "the Materials Project"}, {"formula": "BaZrO3", "space_group": "Pm-3m", "share_of_atoms": 0.238, "formation_energy_eV_per_atom": -3.596, "structure_is_from": "the Materials Project"}], "energy_above_that_mixture_meV_per_atom": 4}, "structure": {"origin_choice": 2, "cell": {"a": 5.917, "c": 16.455}, "sites": [["Ba", "2a", 0.75, 0.25, 0], ["Ba", "4f", 0.75, 0.25, 0.2542], ["Zr", "2c", 0.25, 0.25, 0.1265], ["Nb", "2c", 0.25, 0.25, 0.3792], ["Nb", "2c", 0.25, 0.25, 0.6211], ["Nb", "2c", 0.25, 0.25, 0.873], ["Nb", "4e", 0, 0, 0.5], ["O", "2b", 0.75, 0.25, 0.5], ["O", "2c", 0.25, 0.25, 0.2494], ["O", "2c", 0.25, 0.25, 0.7542], ["O", "2c", 0.25, 0.25, 0.9966], ["O", "8j", 0, 0, 0.6286], ["O", "8j", 0.0057, 0.0057, 0.876]], "relaxed_in": "r²SCAN", "before_relaxation": {"source": "a calculated one from the Materials Project", "space_group": "P4/nmm", "origin_choice": 2, "cell": {"a": 5.987, "c": 16.674}, "sites": [["Ba", "2a", 0.75, 0.25, 0], ["Ba", "4f", 0.75, 0.25, 0.2543], ["Zr", "2c", 0.25, 0.25, 0.1264], ["Nb", "2c", 0.25, 0.25, 0.379], ["Nb", "2c", 0.25, 0.25, 0.6213], ["Nb", "2c", 0.25, 0.25, 0.8732], ["Nb", "4e", 0, 0, 0.5], ["O", "2b", 0.75, 0.25, 0.5], ["O", "2c", 0.25, 0.25, 0.2494], ["O", "2c", 0.25, 0.25, 0.7539], ["O", "2c", 0.25, 0.25, 0.9967], ["O", "8j", 0.0001, 0.0001, 0.6283], ["O", "8j", 0.0049, 0.0049, 0.8762]]}}, "notes_on_the_results": {"notes": ["Through its 12 O, Ba1 shares faces with 6 Ba, 4 Zr and 4 Nb, and corners with 12 Ba. Through its 12 O, Ba2 shares faces with 5 Ba, 2 Zr and 6 Nb, and corners with 8 Ba and 4 Nb. Through its 6 O, Zr shares faces with 8 Ba, and corners with 6 Nb. Through its 4 to 6 O, each Nb shares faces with 0 to 8 Ba, and corners with 0 to 4 Ba, 0 to 5 Zr and 1 to 10 Nb (Nb–O–Nb 86 to 180°).", "No lower state came from starting with parallel or opposed spins. The first, coarse run had moments, which died in the relaxation."]}, "run_times": {"relaxation_and_ground_state": ["The learned potential PET-MAD, first guess at the structure, which DFT may not use (42 atoms): 16 s on 4 vCPUs (AMD EPYC).", "r²SCAN single point, 6 runs (42 atoms): from 10 s (32 k-points, spin-polarised, light settings) to 48 s (144 k-points) on 16 vCPUs, summing to 2.3 min.", "r²SCAN single point, 10 runs (42 atoms, light settings): from 26 s to 97 s (both of those: 32 k-points, spin-polarised) on 4 vCPUs, summing to 8.8 min.", "r²SCAN single point (84 atoms, 25 k-points, spin-polarised, light settings): 4 s on one H100 GPU.", "r²SCAN relaxation (42 atoms, 100 k-points, spin-polarised, 8 steps): 6 s on one H100 GPU.", "r²SCAN relaxation (42 atoms, 100 k-points, spin-polarised, 8 steps): 84 s on 16 vCPUs (Intel Xeon).", "r²SCAN single point with band energies (42 atoms, 100 k-points, bands at 63 k-points): 71 s on 4 vCPUs (AMD EPYC 9R45).", "Together these used 1.7 vCPU-hours and 10 s of an H100."]}}